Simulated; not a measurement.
{"material": "amorphous Y₂Zn₂O₅ on 4H-SiC", "family": "amorphous insulators on GaN and silicon carbide", "design": {"channel": "4H-SiC", "host": "Y", "guest": "Zn", "share": 0.5, "nitrogen": 0}, "what": "one periodic stack of amorphous Y₂Zn₂O₅ and 4H-SiC(0001), with two interfaces", "formula": "Y24Zn24C120H24O72Si120", "method": "Quenched from the melt with the learned potential PET-MAD, and partly relaxed in r²SCAN with the channel's inner planes held. The barriers use this stack's line-up, HSE06 edges for the channel, and dielectric-dependent PBE0 edges for the vibrating glass. The channel is two mirrored halves, whose backs are capped with hydrogen and face each other across a gap.", "check_against_measurements": {"summary": "Barriers for holes were compared with 18 photoemission values from three groups, mostly of simple oxides on GaN. A change of insulator within one group's values was 0.63 eV off, against 1.03 eV for predicting no change, but among the metal oxides alone it was hardly better than predicting no change. Barriers for electrons failed the same check (1.6 eV off, no better than no change), and oxynitrides, the interface's own dipole and the other properties are unchecked.", "properties": {"barrier for holes": {"bar": "missed, with an error in a change of 0.63 eV, where 0.5 was allowed and predicting no change gives 1.03", "least_change_taken_as_resolved": "0.65 eV"}}, "failed": {"barrier for electrons": "an error in a change of 1.63 eV, against a bar of 0.50 and 1.60 for predicting no change"}}, "known_limit": "Against 12 measured cases on GaN and SiC, ten of this method's conduction edges were within about 0.8 eV, as often high as low. MgO's was about 3 eV too low, and that of an oxide of Al and Ti 1.5 eV too high. So a change in the barrier for electrons between insulators was no better than predicting none.", "caveats": ["By our own rule, a cell is partly crystallised if its cations' strongest Bragg peak is over half a perfect crystal's. Glassy ones have 0.15 to 0.4 of it, and some lie between.", "The hybrid's gaps of these glasses can miss those of real films by about 2 eV either way. Silica's is 9.9 eV against a measured 8.9 (Afanas'ev and Stesmans, 2000), and MgO's barriers on GaN are 2.3 eV for holes and 0.1 for electrons, against a measured 1.2 and 2.8 (Supardan and colleagues, 2019)."], "quench_ps": 13.8, "partly_crystallised": false, "strongest_bragg_peak_of_the_cations": 0.247, "barriers_ev": {"electrons": -1.305, "holes": 2.703}, "r2scan_gap_at_one_k_point_ev": 0.805, "largest_force_left_ev_angstrom": 0.556, "structure_from_learned_potential": {"lattice_angstrom": [[9.228, 5.328, 0.0], [-9.228, 5.328, 0.0], [0.0, 0.0, 46.771]], "sites_fractional": [["Si", 0.9996, 0.5001, 0.585], ["Si", 0.1683, 0.8334, 0.586], ["Si", 0.0026, 0.9997, 0.5881], ["Si", 0.1674, 0.3346, 0.5868], ["Si", 0.3355, 0.6723, 0.5866], ["Si", 0.3326, 0.1668, 0.5867], ["Si", 0.5007, 0.5023, 0.5861], ["Si", 0.6679, 0.8359, 0.5844], ["Si", 0.5066, 0.0038, 0.5861], ["Si", 0.6659, 0.3345, 0.5858], ["Si", 0.8317, 0.6674, 0.5866], ["Si", 0.8364, 0.1686, 0.5859], ["C", 0.1672, 0.667, 0.5724], ["C", 0.3361, 0.0016, 0.5732], ["C", 0.1665, 0.1669, 0.5733], ["C", 0.3339, 0.5028, 0.5734], ["C", 0.501, 0.8355, 0.572], ["C", 0.4993, 0.3341, 0.5729], ["C", 0.6667, 0.6674, 0.5722], ["C", 0.8375, 0.0024, 0.5729], ["C", 0.6704, 0.1704, 0.5724], ["C", 0.8326, 0.5013, 0.5727], ["C", 0.0003, 0.8335, 0.5732], ["C", 0.0018, 0.3343, 0.5723], ["Si", 0.1668, 0.6667, 0.5321], ["Si", 0.3338, 0.0004, 0.5325], ["Si", 0.1662, 0.1664, 0.5327], ["Si", 0.3333, 0.5005, 0.5326], ["Si", 0.4997, 0.8335, 0.532], ["Si", 0.4996, 0.3333, 0.5323], ["Si", 0.6666, 0.6665, 0.532], ["Si", 0.8347, 0.0007, 0.5324], ["Si", 0.6673, 0.1673, 0.5321], ["Si", 0.8331, 0.5003, 0.5322], ["Si", 0.9999, 0.8336, 0.5326], ["Si", 0.0003, 0.3332, 0.5321], ["C", 0.1667, 0.5, 0.5187], ["C", 0.3333, 0.8333, 0.5187], ["C", 0.1667, 1.0, 0.5187], ["C", 0.3333, 0.3333, 0.5187], ["C", 0.5, 0.6667, 0.5187], ["C", 0.5, 0.1667, 0.5187], ["C", 0.6667, 0.5, 0.5187], ["C", 0.8333, 0.8333, 0.5187], ["C", 0.6667, 1.0, 0.5187], ["C", 0.8333, 0.3333, 0.5187], ["C", 0.0, 0.6667, 0.5187], ["C", 0.0, 0.1667, 0.5187], ["Si", 0.1667, 0.5, 0.4783], ["Si", 0.3333, 0.8333, 0.4783], ["Si", 0.1667, 1.0, 0.4783], ["Si", 0.3333, 0.3333, 0.4783], ["Si", 0.5, 0.6667, 0.4783], ["Si", 0.5, 0.1667, 0.4783], ["Si", 0.6667, 0.5, 0.4783], ["Si", 0.8333, 0.8333, 0.4783], ["Si", 0.6667, 1.0, 0.4783], ["Si", 0.8333, 0.3333, 0.4783], ["Si", 0.0, 0.6667, 0.4783], ["Si", 0.0, 0.1667, 0.4783], ["C", 0.1667, 0.6667, 0.4648], ["C", 0.3333, 0.0, 0.4648], ["C", 0.1667, 0.1667, 0.4648], ["C", 0.3333, 0.5, 0.4648], ["C", 0.5, 0.8333, 0.4648], ["C", 0.5, 0.3333, 0.4648], ["C", 0.6667, 0.6667, 0.4648], ["C", 0.8333, 0.0, 0.4648], ["C", 0.6667, 0.1667, 0.4648], ["C", 0.8333, 0.5, 0.4648], ["C", 0.0, 0.8333, 0.4648], ["C", 0.0, 0.3333, 0.4648], ["Si", 0.1667, 0.6667, 0.4244], ["Si", 0.3333, 0.0, 0.4244], ["Si", 0.1667, 0.1667, 0.4244], ["Si", 0.3333, 0.5, 0.4244], ["Si", 0.5, 0.8333, 0.4244], ["Si", 0.5, 0.3333, 0.4244], ["Si", 0.6667, 0.6667, 0.4244], ["Si", 0.8333, 0.0, 0.4244], ["Si", 0.6667, 0.1667, 0.4244], ["Si", 0.8333, 0.5, 0.4244], ["Si", 0.0, 0.8333, 0.4244], ["Si", 0.0, 0.3333, 0.4244], ["C", 1.0, 0.5, 0.4111], ["C", 0.1667, 0.8333, 0.4111], ["C", 0.0, 0.0, 0.4111], ["C", 0.1667, 0.3333, 0.4111], ["C", 0.3333, 0.6667, 0.4111], ["C", 0.3333, 0.1667, 0.4111], ["C", 0.5, 0.5, 0.4111], ["C", 0.6667, 0.8333, 0.4111], ["C", 0.5, 1.0, 0.4111], ["C", 0.6667, 0.3333, 0.4111], ["C", 0.8333, 0.6667, 0.4111], ["C", 0.8333, 0.1667, 0.4111], ["Si", 1.0, 0.5, 0.3706], ["Si", 0.1667, 0.8333, 0.3706], ["Si", 0.0, 0.0, 0.3706], ["Si", 0.1667, 0.3333, 0.3706], ["Si", 0.3333, 0.6667, 0.3706], ["Si", 0.3333, 0.1667, 0.3706], ["Si", 0.5, 0.5, 0.3706], ["Si", 0.6667, 0.8333, 0.3706], ["Si", 0.5, 1.0, 0.3706], ["Si", 0.6667, 0.3333, 0.3706], ["Si", 0.8333, 0.6667, 0.3706], ["Si", 0.8333, 0.1667, 0.3706], ["C", 0.1667, 0.6667, 0.3571], ["C", 0.3333, 0.0, 0.3571], ["C", 0.1667, 0.1667, 0.3571], ["C", 0.3333, 0.5, 0.3571], ["C", 0.5, 0.8333, 0.3571], ["C", 0.5, 0.3333, 0.3571], ["C", 0.6667, 0.6667, 0.3571], ["C", 0.8333, 0.0, 0.3571], ["C", 0.6667, 0.1667, 0.3571], ["C", 0.8333, 0.5, 0.3571], ["C", 0.0, 0.8333, 0.3571], ["C", 0.0, 0.3333, 0.3571], ["H", 0.1667, 0.6667, 0.3342], ["H", 0.3333, 0.0, 0.3342], ["H", 0.1667, 0.1667, 0.3342], ["H", 0.3333, 0.5, 0.3342], ["H", 0.5, 0.8333, 0.3342], ["H", 0.5, 0.3333, 0.3342], ["H", 0.6667, 0.6667, 0.3342], ["H", 0.8333, 0.0, 0.3342], ["H", 0.6667, 0.1667, 0.3342], ["H", 0.8333, 0.5, 0.3342], ["H", 0.0, 0.8333, 0.3342], ["H", 0.0, 0.3333, 0.3342], ["Si", 0.996, 0.508, 0.999], ["Si", 0.1657, 0.8379, 0.0], ["Si", 0.0032, 0.007, 0.998], ["Si", 0.166, 0.3421, 0.9989], ["Si", 0.333, 0.6711, 0.0001], ["Si", 0.3336, 0.1692, 0.0012], ["Si", 0.501, 0.4997, 0.0002], ["Si", 0.6663, 0.8389, 0.9987], ["Si", 0.4988, 0.0013, 0.0006], ["Si", 0.6664, 0.3369, 0.9996], ["Si", 0.8323, 0.6737, 0.0008], ["Si", 0.8355, 0.1743, 0.9971], ["C", 0.1659, 0.6706, 0.0131], ["C", 0.3327, 0.0019, 0.014], ["C", 0.1667, 0.1732, 0.0126], ["C", 0.3341, 0.504, 0.0129], ["C", 0.5003, 0.8361, 0.0136], ["C", 0.5004, 0.3345, 0.0141], ["C", 0.6649, 0.6715, 0.0133], ["C", 0.8349, 0.0056, 0.0114], ["C", 0.6676, 0.1698, 0.0125], ["C", 0.8303, 0.5045, 0.0135], ["C", 0.0007, 0.8399, 0.0133], ["C", 0.9989, 0.3397, 0.0123], ["Si", 0.1664, 0.6671, 0.0536], ["Si", 0.3332, 0.0001, 0.054], ["Si", 0.1662, 0.1678, 0.0534], ["Si", 0.3332, 0.5005, 0.0535], ["Si", 0.5003, 0.8336, 0.0538], ["Si", 0.5004, 0.3336, 0.054], ["Si", 0.6662, 0.6678, 0.0536], ["Si", 0.8337, 0.0011, 0.0528], ["Si", 0.6673, 0.1673, 0.0533], ["Si", 0.8327, 0.5005, 0.0537], ["Si", 0.0002, 0.8348, 0.0536], ["Si", 0.9995, 0.3342, 0.0531], ["C", 0.1667, 0.5, 0.0672], ["C", 0.3333, 0.8333, 0.0672], ["C", 0.1667, 1.0, 0.0672], ["C", 0.3333, 0.3333, 0.0672], ["C", 0.5, 0.6667, 0.0672], ["C", 0.5, 0.1667, 0.0672], ["C", 0.6667, 0.5, 0.0672], ["C", 0.8333, 0.8333, 0.0672], ["C", 0.6667, 1.0, 0.0672], ["C", 0.8333, 0.3333, 0.0672], ["C", 0.0, 0.6667, 0.0672], ["C", 0.0, 0.1667, 0.0672], ["Si", 0.1667, 0.5, 0.1077], ["Si", 0.3333, 0.8333, 0.1077], ["Si", 0.1667, 1.0, 0.1077], ["Si", 0.3333, 0.3333, 0.1077], ["Si", 0.5, 0.6667, 0.1077], ["Si", 0.5, 0.1667, 0.1077], ["Si", 0.6667, 0.5, 0.1077], ["Si", 0.8333, 0.8333, 0.1077], ["Si", 0.6667, 1.0, 0.1077], ["Si", 0.8333, 0.3333, 0.1077], ["Si", 0.0, 0.6667, 0.1077], ["Si", 0.0, 0.1667, 0.1077], ["C", 0.1667, 0.6667, 0.1212], ["C", 0.3333, 0.0, 0.1212], ["C", 0.1667, 0.1667, 0.1212], ["C", 0.3333, 0.5, 0.1212], ["C", 0.5, 0.8333, 0.1212], ["C", 0.5, 0.3333, 0.1212], ["C", 0.6667, 0.6667, 0.1212], ["C", 0.8333, 0.0, 0.1212], ["C", 0.6667, 0.1667, 0.1212], ["C", 0.8333, 0.5, 0.1212], ["C", 0.0, 0.8333, 0.1212], ["C", 0.0, 0.3333, 0.1212], ["Si", 0.1667, 0.6667, 0.1615], ["Si", 0.3333, 0.0, 0.1615], ["Si", 0.1667, 0.1667, 0.1615], ["Si", 0.3333, 0.5, 0.1615], ["Si", 0.5, 0.8333, 0.1615], ["Si", 0.5, 0.3333, 0.1615], ["Si", 0.6667, 0.6667, 0.1615], ["Si", 0.8333, 0.0, 0.1615], ["Si", 0.6667, 0.1667, 0.1615], ["Si", 0.8333, 0.5, 0.1615], ["Si", 0.0, 0.8333, 0.1615], ["Si", 0.0, 0.3333, 0.1615], ["C", 1.0, 0.5, 0.1748], ["C", 0.1667, 0.8333, 0.1748], ["C", 0.0, 0.0, 0.1748], ["C", 0.1667, 0.3333, 0.1748], ["C", 0.3333, 0.6667, 0.1748], ["C", 0.3333, 0.1667, 0.1748], ["C", 0.5, 0.5, 0.1748], ["C", 0.6667, 0.8333, 0.1748], ["C", 0.5, 1.0, 0.1748], ["C", 0.6667, 0.3333, 0.1748], ["C", 0.8333, 0.6667, 0.1748], ["C", 0.8333, 0.1667, 0.1748], ["Si", 1.0, 0.5, 0.2153], ["Si", 0.1667, 0.8333, 0.2153], ["Si", 0.0, 0.0, 0.2153], ["Si", 0.1667, 0.3333, 0.2153], ["Si", 0.3333, 0.6667, 0.2153], ["Si", 0.3333, 0.1667, 0.2153], ["Si", 0.5, 0.5, 0.2153], ["Si", 0.6667, 0.8333, 0.2153], ["Si", 0.5, 1.0, 0.2153], ["Si", 0.6667, 0.3333, 0.2153], ["Si", 0.8333, 0.6667, 0.2153], ["Si", 0.8333, 0.1667, 0.2153], ["C", 0.1667, 0.6667, 0.2288], ["C", 0.3333, 0.0, 0.2288], ["C", 0.1667, 0.1667, 0.2288], ["C", 0.3333, 0.5, 0.2288], ["C", 0.5, 0.8333, 0.2288], ["C", 0.5, 0.3333, 0.2288], ["C", 0.6667, 0.6667, 0.2288], ["C", 0.8333, 0.0, 0.2288], ["C", 0.6667, 0.1667, 0.2288], ["C", 0.8333, 0.5, 0.2288], ["C", 0.0, 0.8333, 0.2288], ["C", 0.0, 0.3333, 0.2288], ["H", 0.1667, 0.6667, 0.2517], ["H", 0.3333, 0.0, 0.2517], ["H", 0.1667, 0.1667, 0.2517], ["H", 0.3333, 0.5, 0.2517], ["H", 0.5, 0.8333, 0.2517], ["H", 0.5, 0.3333, 0.2517], ["H", 0.6667, 0.6667, 0.2517], ["H", 0.8333, 0.0, 0.2517], ["H", 0.6667, 0.1667, 0.2517], ["H", 0.8333, 0.5, 0.2517], ["H", 0.0, 0.8333, 0.2517], ["H", 0.0, 0.3333, 0.2517], ["O", 0.2622, 0.324, 0.7922], ["Zn", 0.1193, 0.5915, 0.7515], ["Zn", 0.8701, 0.5175, 0.6909], ["Zn", 0.5631, 0.1991, 0.7611], ["Y", 0.7373, 0.9917, 0.6535], ["O", 0.5239, 0.0075, 0.6207], ["O", 0.6412, 0.6278, 0.9059], ["O", 0.6204, 0.4215, 0.8548], ["Zn", 0.0147, 0.8104, 0.8745], ["O", 0.8741, 0.0225, 0.8011], ["O", 0.1665, 0.3372, 0.622], ["Y", 0.2555, 0.9267, 0.7694], ["O", 0.4288, 0.4118, 0.7363], ["O", 0.8774, 0.8758, 0.8555], ["Zn", 0.1055, 0.1367, 0.8083], ["Y", 0.3125, 0.7168, 0.8678], ["Y", 0.9903, 0.0871, 0.8785], ["O", 0.9499, 0.6822, 0.8373], ["O", 0.8366, 0.1807, 0.9619], ["Zn", 0.8493, 0.0731, 0.7635], ["O", 0.5612, 0.7116, 0.7309], ["O", 0.6562, 0.8428, 0.9631], ["O", 0.1669, 0.4632, 0.7345], ["O", 0.3351, 0.1659, 0.9663], ["O", 0.1719, 0.365, 0.6801], ["Y", 0.1743, 0.1833, 0.6538], ["O", 0.6726, 0.7829, 0.6749], ["O", 0.3369, 0.678, 0.9648], ["O", 0.5269, 0.8442, 0.8424], ["O", 0.3875, 0.5134, 0.8597], ["O", 0.565, 0.0097, 0.6819], ["Zn", 0.4981, 0.9011, 0.8071], ["O", 0.8545, 0.3302, 0.6809], ["Y", 0.3657, 0.1134, 0.8836], ["O", 0.3608, 0.1247, 0.7443], ["O", 0.492, 0.8017, 0.9069], ["O", 0.1991, 0.6205, 0.9085], ["O", 0.0602, 0.2265, 0.8404], ["Zn", 0.5097, 0.4564, 0.8854], ["Zn", 0.8323, 0.4081, 0.7874], ["Y", 0.2045, 0.2078, 0.9361], ["O", 0.4789, 0.0552, 0.9139], ["Zn", 0.6515, 0.6727, 0.6413], ["Y", 0.6581, 0.8056, 0.8745], ["Y", 0.3036, 0.8193, 0.9344], ["O", 0.95, 0.0577, 0.6808], ["Zn", 0.6728, 0.1888, 0.7003], ["O", 0.0598, 0.6311, 0.6713], ["O", 0.4177, 0.2985, 0.9114], ["Zn", 0.8243, 0.3315, 0.6389], ["O", 0.8333, 0.6867, 0.966], ["O", 0.1158, 0.9639, 0.8013], ["Zn", 0.1721, 0.4015, 0.8646], ["Zn", 0.5938, 0.2552, 0.8281], ["O", 0.6693, 0.8382, 0.619], ["O", 0.4091, 0.3265, 0.6764], ["O", 0.7898, 0.3009, 0.8299], ["Y", 0.3622, 0.8854, 0.6511], ["O", 0.3319, 0.1738, 0.6219], ["O", 0.1716, 0.8304, 0.6208], ["O", 0.2526, 0.7855, 0.7367], ["Zn", 0.1796, 0.772, 0.6994], ["Y", 0.6685, 0.0253, 0.9328], ["Zn", 0.8869, 0.1988, 0.8188], ["Y", 0.6305, 0.574, 0.7594], ["Zn", 0.4649, 0.2786, 0.7113], ["O", 0.7822, 0.0109, 0.8959], ["O", 0.1058, 0.5331, 0.849], ["O", 0.3904, 0.1618, 0.8353], ["O", 0.2799, 0.8167, 0.8084], ["O", 0.4926, 0.9953, 0.9655], ["O", 0.1644, 0.8422, 0.9649], ["Zn", 0.4982, 0.1848, 0.9454], ["Y", 0.5045, 0.8762, 0.7234], ["O", 0.3326, 0.6839, 0.6217], ["O", 0.7574, 0.0429, 0.7266], ["O", 0.8365, 0.1704, 0.6213], ["O", 0.663, 0.335, 0.6215], ["O", 0.9978, 0.5994, 0.779], ["Zn", 0.0902, 0.6442, 0.8168], ["Y", 0.9905, 0.2424, 0.7094], ["O", 0.5064, 0.4926, 0.9656], ["O", 0.0638, 0.1637, 0.7456], ["O", 0.1454, 0.0435, 0.8999], ["O", 0.5072, 0.5042, 0.6214], ["Y", 0.0362, 0.4207, 0.9303], ["O", 0.6641, 0.3389, 0.9642], ["Zn", 0.2694, 0.2364, 0.754], ["O", 0.0198, 0.0145, 0.9625], ["Y", 0.8111, 0.8466, 0.7134], ["O", 0.6262, 0.3622, 0.7878], ["O", 0.9933, 0.49, 0.62], ["O", 0.3446, 0.7121, 0.6859], ["Y", 0.1666, 0.5217, 0.6497], ["O", 0.9842, 0.5196, 0.9646], ["Y", 0.4599, 0.4328, 0.8233], ["Zn", 0.9994, 0.842, 0.9436], ["Zn", 0.5033, 0.3365, 0.6409], ["O", 0.9537, 0.7185, 0.9105], ["O", 0.0111, 0.9973, 0.6235], ["Y", 0.3713, 0.525, 0.7049], ["O", 0.1636, 0.3515, 0.9636], ["O", 0.235, 0.8769, 0.8688], ["O", 0.8628, 0.6882, 0.6944], ["O", 0.9155, 0.2856, 0.7777], ["Y", 0.7691, 0.5278, 0.9327], ["Y", 0.8657, 0.477, 0.8625], ["Y", 0.8671, 0.8057, 0.8079], ["O", 0.8312, 0.7746, 0.7579], ["Y", 0.0022, 0.8007, 0.6524], ["O", 0.8238, 0.6693, 0.6218], ["Y", 0.501, 0.6497, 0.939], ["Zn", 0.1176, 0.3502, 0.7708], ["O", 0.6233, 0.6269, 0.8033], ["Zn", 0.2413, 0.9527, 0.8308], ["O", 0.1116, 0.2985, 0.9019], ["O", 0.2114, 0.9389, 0.6758], ["O", 0.6545, 0.3153, 0.7255], ["O", 0.5059, 0.9916, 0.7706], ["O", 0.8457, 0.4039, 0.9059]]}, "structure_after_r2scan": {"lattice_angstrom": [[9.228, 5.328, 0.0], [-9.228, 5.328, 0.0], [0.0, 0.0, 46.771]], "sites_fractional": [["Si", 0.9998, 0.4967, 0.5853], ["Si", 0.1695, 0.8316, 0.5859], ["Si", 0.0004, 0.997, 0.5876], ["Si", 0.1666, 0.3315, 0.5868], ["Si", 0.3333, 0.6672, 0.5865], ["Si", 0.3326, 0.1636, 0.5862], ["Si", 0.5005, 0.4982, 0.5863], ["Si", 0.6642, 0.83, 0.5852], ["Si", 0.5041, 0.0028, 0.5857], ["Si", 0.6675, 0.3323, 0.5858], ["Si", 0.8358, 0.6641, 0.5852], ["Si", 0.8344, 0.164, 0.5858], ["C", 0.1665, 0.6642, 0.5725], ["C", 0.3347, 0.9994, 0.5726], ["C", 0.1657, 0.1644, 0.5735], ["C", 0.334, 0.4995, 0.5736], ["C", 0.4994, 0.8326, 0.5725], ["C", 0.4998, 0.3314, 0.5731], ["C", 0.6671, 0.6642, 0.5726], ["C", 0.8339, 0.9971, 0.5732], ["C", 0.6701, 0.168, 0.5723], ["C", 0.8337, 0.4975, 0.5723], ["C", 0.0022, 0.833, 0.573], ["C", 0.0009, 0.3307, 0.5725], ["Si", 0.1666, 0.6661, 0.5322], ["Si", 0.3334, 0.9999, 0.5323], ["Si", 0.1661, 0.1659, 0.5326], ["Si", 0.3334, 0.4999, 0.5326], ["Si", 0.4995, 0.833, 0.5322], ["Si", 0.5, 0.3329, 0.5323], ["Si", 0.6665, 0.666, 0.5321], ["Si", 0.8338, 0.9996, 0.5324], ["Si", 0.6675, 0.1671, 0.5321], ["Si", 0.8333, 0.4993, 0.532], ["Si", 0.0005, 0.8338, 0.5324], ["Si", 0.0002, 0.3327, 0.5322], ["C", 0.1667, 0.5, 0.5187], ["C", 0.3333, 0.8333, 0.5187], ["C", 0.1667, 1.0, 0.5187], ["C", 0.3333, 0.3333, 0.5187], ["C", 0.5, 0.6667, 0.5187], ["C", 0.5, 0.1667, 0.5187], ["C", 0.6667, 0.5, 0.5187], ["C", 0.8333, 0.8333, 0.5187], ["C", 0.6667, 1.0, 0.5187], ["C", 0.8333, 0.3333, 0.5187], ["C", 0.0, 0.6667, 0.5187], ["C", 0.0, 0.1667, 0.5187], ["Si", 0.1667, 0.5, 0.4783], ["Si", 0.3333, 0.8333, 0.4783], ["Si", 0.1667, 1.0, 0.4783], ["Si", 0.3333, 0.3333, 0.4783], ["Si", 0.5, 0.6667, 0.4783], ["Si", 0.5, 0.1667, 0.4783], ["Si", 0.6667, 0.5, 0.4783], ["Si", 0.8333, 0.8333, 0.4783], ["Si", 0.6667, 1.0, 0.4783], ["Si", 0.8333, 0.3333, 0.4783], ["Si", 0.0, 0.6667, 0.4783], ["Si", 0.0, 0.1667, 0.4783], ["C", 0.1667, 0.6667, 0.4648], ["C", 0.3333, 0.0, 0.4648], ["C", 0.1667, 0.1667, 0.4648], ["C", 0.3333, 0.5, 0.4648], ["C", 0.5, 0.8333, 0.4648], ["C", 0.5, 0.3333, 0.4648], ["C", 0.6667, 0.6667, 0.4648], ["C", 0.8333, 0.0, 0.4648], ["C", 0.6667, 0.1667, 0.4648], ["C", 0.8333, 0.5, 0.4648], ["C", 0.0, 0.8333, 0.4648], ["C", 0.0, 0.3333, 0.4648], ["Si", 0.1667, 0.6667, 0.4244], ["Si", 0.3333, 0.0, 0.4244], ["Si", 0.1667, 0.1667, 0.4244], ["Si", 0.3333, 0.5, 0.4244], ["Si", 0.5, 0.8333, 0.4244], ["Si", 0.5, 0.3333, 0.4244], ["Si", 0.6667, 0.6667, 0.4244], ["Si", 0.8333, 0.0, 0.4244], ["Si", 0.6667, 0.1667, 0.4244], ["Si", 0.8333, 0.5, 0.4244], ["Si", 0.0, 0.8333, 0.4244], ["Si", 0.0, 0.3333, 0.4244], ["C", 1.0, 0.5, 0.4111], ["C", 0.1667, 0.8333, 0.4111], ["C", 0.0, 0.0, 0.4111], ["C", 0.1667, 0.3333, 0.4111], ["C", 0.3333, 0.6667, 0.4111], ["C", 0.3333, 0.1667, 0.4111], ["C", 0.5, 0.5, 0.4111], ["C", 0.6667, 0.8333, 0.4111], ["C", 0.5, 1.0, 0.4111], ["C", 0.6667, 0.3333, 0.4111], ["C", 0.8333, 0.6667, 0.4111], ["C", 0.8333, 0.1667, 0.4111], ["Si", 1.0, 0.5, 0.3706], ["Si", 0.1667, 0.8333, 0.3706], ["Si", 0.0, 0.0, 0.3706], ["Si", 0.1667, 0.3333, 0.3706], ["Si", 0.3333, 0.6667, 0.3706], ["Si", 0.3333, 0.1667, 0.3706], ["Si", 0.5, 0.5, 0.3706], ["Si", 0.6667, 0.8333, 0.3706], ["Si", 0.5, 1.0, 0.3706], ["Si", 0.6667, 0.3333, 0.3706], ["Si", 0.8333, 0.6667, 0.3706], ["Si", 0.8333, 0.1667, 0.3706], ["C", 0.1667, 0.6667, 0.3571], ["C", 0.3333, 0.0, 0.3571], ["C", 0.1667, 0.1667, 0.3571], ["C", 0.3333, 0.5, 0.3571], ["C", 0.5, 0.8333, 0.3571], ["C", 0.5, 0.3333, 0.3571], ["C", 0.6667, 0.6667, 0.3571], ["C", 0.8333, 0.0, 0.3571], ["C", 0.6667, 0.1667, 0.3571], ["C", 0.8333, 0.5, 0.3571], ["C", 0.0, 0.8333, 0.3571], ["C", 0.0, 0.3333, 0.3571], ["H", 0.1667, 0.6667, 0.3342], ["H", 0.3333, 0.0, 0.3342], ["H", 0.1667, 0.1667, 0.3342], ["H", 0.3333, 0.5, 0.3342], ["H", 0.5, 0.8333, 0.3342], ["H", 0.5, 0.3333, 0.3342], ["H", 0.6667, 0.6667, 0.3342], ["H", 0.8333, 0.0, 0.3342], ["H", 0.6667, 0.1667, 0.3342], ["H", 0.8333, 0.5, 0.3342], ["H", 0.0, 0.8333, 0.3342], ["H", 0.0, 0.3333, 0.3342], ["Si", 0.9966, 0.5048, 0.9991], ["Si", 0.1663, 0.8356, 0.0005], ["Si", 0.0028, 0.0037, 0.9982], ["Si", 0.1671, 0.3391, 0.999], ["Si", 0.3328, 0.669, 0.0006], ["Si", 0.3346, 0.1667, 0.0015], ["Si", 0.5011, 0.4973, 0.0005], ["Si", 0.6638, 0.8329, 0.9986], ["Si", 0.4987, 0.9984, 0.0009], ["Si", 0.6663, 0.3344, 0.9999], ["Si", 0.8324, 0.6707, 0.0009], ["Si", 0.8347, 0.1705, 0.9973], ["C", 0.1655, 0.668, 0.0132], ["C", 0.3332, 0.9998, 0.0142], ["C", 0.167, 0.1705, 0.0125], ["C", 0.3342, 0.5018, 0.013], ["C", 0.5002, 0.8337, 0.0138], ["C", 0.5006, 0.3325, 0.0142], ["C", 0.6652, 0.6685, 0.0134], ["C", 0.8336, 0.0016, 0.011], ["C", 0.6675, 0.1675, 0.0125], ["C", 0.8311, 0.5021, 0.0134], ["C", 0.0007, 0.8373, 0.0133], ["C", 0.9993, 0.3367, 0.0121], ["Si", 0.1662, 0.6666, 0.0537], ["Si", 0.3333, 0.9997, 0.0542], ["Si", 0.1663, 0.1673, 0.0534], ["Si", 0.3333, 0.5001, 0.0536], ["Si", 0.5003, 0.8332, 0.0539], ["Si", 0.5004, 0.3332, 0.0541], ["Si", 0.6662, 0.6672, 0.0537], ["Si", 0.8333, 0.0002, 0.0527], ["Si", 0.6672, 0.1669, 0.0533], ["Si", 0.8327, 0.5, 0.0537], ["Si", 0.0001, 0.8344, 0.0537], ["Si", 0.9996, 0.3337, 0.053], ["C", 0.1667, 0.5, 0.0672], ["C", 0.3333, 0.8333, 0.0672], ["C", 0.1667, 1.0, 0.0672], ["C", 0.3333, 0.3333, 0.0672], ["C", 0.5, 0.6667, 0.0672], ["C", 0.5, 0.1667, 0.0672], ["C", 0.6667, 0.5, 0.0672], ["C", 0.8333, 0.8333, 0.0672], ["C", 0.6667, 1.0, 0.0672], ["C", 0.8333, 0.3333, 0.0672], ["C", 0.0, 0.6667, 0.0672], ["C", 0.0, 0.1667, 0.0672], ["Si", 0.1667, 0.5, 0.1077], ["Si", 0.3333, 0.8333, 0.1077], ["Si", 0.1667, 1.0, 0.1077], ["Si", 0.3333, 0.3333, 0.1077], ["Si", 0.5, 0.6667, 0.1077], ["Si", 0.5, 0.1667, 0.1077], ["Si", 0.6667, 0.5, 0.1077], ["Si", 0.8333, 0.8333, 0.1077], ["Si", 0.6667, 1.0, 0.1077], ["Si", 0.8333, 0.3333, 0.1077], ["Si", 0.0, 0.6667, 0.1077], ["Si", 0.0, 0.1667, 0.1077], ["C", 0.1667, 0.6667, 0.1212], ["C", 0.3333, 0.0, 0.1212], ["C", 0.1667, 0.1667, 0.1212], ["C", 0.3333, 0.5, 0.1212], ["C", 0.5, 0.8333, 0.1212], ["C", 0.5, 0.3333, 0.1212], ["C", 0.6667, 0.6667, 0.1212], ["C", 0.8333, 0.0, 0.1212], ["C", 0.6667, 0.1667, 0.1212], ["C", 0.8333, 0.5, 0.1212], ["C", 0.0, 0.8333, 0.1212], ["C", 0.0, 0.3333, 0.1212], ["Si", 0.1667, 0.6667, 0.1615], ["Si", 0.3333, 0.0, 0.1615], ["Si", 0.1667, 0.1667, 0.1615], ["Si", 0.3333, 0.5, 0.1615], ["Si", 0.5, 0.8333, 0.1615], ["Si", 0.5, 0.3333, 0.1615], ["Si", 0.6667, 0.6667, 0.1615], ["Si", 0.8333, 0.0, 0.1615], ["Si", 0.6667, 0.1667, 0.1615], ["Si", 0.8333, 0.5, 0.1615], ["Si", 0.0, 0.8333, 0.1615], ["Si", 0.0, 0.3333, 0.1615], ["C", 1.0, 0.5, 0.1748], ["C", 0.1667, 0.8333, 0.1748], ["C", 0.0, 0.0, 0.1748], ["C", 0.1667, 0.3333, 0.1748], ["C", 0.3333, 0.6667, 0.1748], ["C", 0.3333, 0.1667, 0.1748], ["C", 0.5, 0.5, 0.1748], ["C", 0.6667, 0.8333, 0.1748], ["C", 0.5, 1.0, 0.1748], ["C", 0.6667, 0.3333, 0.1748], ["C", 0.8333, 0.6667, 0.1748], ["C", 0.8333, 0.1667, 0.1748], ["Si", 1.0, 0.5, 0.2153], ["Si", 0.1667, 0.8333, 0.2153], ["Si", 0.0, 0.0, 0.2153], ["Si", 0.1667, 0.3333, 0.2153], ["Si", 0.3333, 0.6667, 0.2153], ["Si", 0.3333, 0.1667, 0.2153], ["Si", 0.5, 0.5, 0.2153], ["Si", 0.6667, 0.8333, 0.2153], ["Si", 0.5, 1.0, 0.2153], ["Si", 0.6667, 0.3333, 0.2153], ["Si", 0.8333, 0.6667, 0.2153], ["Si", 0.8333, 0.1667, 0.2153], ["C", 0.1667, 0.6667, 0.2288], ["C", 0.3333, 0.0, 0.2288], ["C", 0.1667, 0.1667, 0.2288], ["C", 0.3333, 0.5, 0.2288], ["C", 0.5, 0.8333, 0.2288], ["C", 0.5, 0.3333, 0.2288], ["C", 0.6667, 0.6667, 0.2288], ["C", 0.8333, 0.0, 0.2288], ["C", 0.6667, 0.1667, 0.2288], ["C", 0.8333, 0.5, 0.2288], ["C", 0.0, 0.8333, 0.2288], ["C", 0.0, 0.3333, 0.2288], ["H", 0.1667, 0.6667, 0.2517], ["H", 0.3333, 0.0, 0.2517], ["H", 0.1667, 0.1667, 0.2517], ["H", 0.3333, 0.5, 0.2517], ["H", 0.5, 0.8333, 0.2517], ["H", 0.5, 0.3333, 0.2517], ["H", 0.6667, 0.6667, 0.2517], ["H", 0.8333, 0.0, 0.2517], ["H", 0.6667, 0.1667, 0.2517], ["H", 0.8333, 0.5, 0.2517], ["H", 0.0, 0.8333, 0.2517], ["H", 0.0, 0.3333, 0.2517], ["O", 0.2693, 0.2933, 0.7935], ["Zn", 0.1278, 0.5615, 0.7518], ["Zn", 0.8592, 0.4727, 0.6969], ["Zn", 0.5677, 0.1589, 0.7597], ["Y", 0.7965, 0.9814, 0.651], ["O", 0.5154, 0.013, 0.6201], ["O", 0.6385, 0.6125, 0.9065], ["O", 0.6247, 0.3988, 0.8538], ["Zn", 0.0189, 0.7885, 0.875], ["O", 0.8795, 0.995, 0.8036], ["O", 0.1656, 0.3321, 0.6222], ["Y", 0.2566, 0.8921, 0.7692], ["O", 0.447, 0.387, 0.7376], ["O", 0.883, 0.8548, 0.8571], ["Zn", 0.1134, 0.1071, 0.8104], ["Y", 0.3192, 0.6981, 0.8692], ["Y", 0.9955, 0.0695, 0.8796], ["O", 0.9542, 0.6577, 0.8383], ["O", 0.8355, 0.1744, 0.9619], ["Zn", 0.868, 0.0266, 0.7642], ["O", 0.5835, 0.6867, 0.7243], ["O", 0.6471, 0.8273, 0.9629], ["O", 0.1813, 0.4342, 0.7364], ["O", 0.3388, 0.1619, 0.9666], ["O", 0.1755, 0.351, 0.6808], ["Y", 0.1819, 0.1803, 0.653], ["O", 0.7902, 0.7771, 0.6689], ["O", 0.3352, 0.675, 0.9653], ["O", 0.5325, 0.8156, 0.8422], ["O", 0.3917, 0.4918, 0.8587], ["O", 0.5914, 0.961, 0.6798], ["Zn", 0.5029, 0.87, 0.8068], ["O", 0.861, 0.3006, 0.6808], ["Y", 0.3724, 0.1022, 0.8836], ["O", 0.363, 0.0913, 0.7451], ["O", 0.4973, 0.7931, 0.9061], ["O", 0.2146, 0.6041, 0.9104], ["O", 0.0666, 0.2039, 0.8407], ["Zn", 0.5163, 0.4422, 0.8848], ["Zn", 0.8448, 0.373, 0.7871], ["Y", 0.2084, 0.1989, 0.9367], ["O", 0.4802, 0.0434, 0.9141], ["Zn", 0.6692, 0.6577, 0.6387], ["Y", 0.665, 0.7916, 0.8764], ["Y", 0.2999, 0.8116, 0.9348], ["O", 0.9839, 0.055, 0.6826], ["Zn", 0.6776, 0.1451, 0.6953], ["O", 0.0362, 0.6018, 0.6746], ["O", 0.4214, 0.2865, 0.9111], ["Zn", 0.8266, 0.3217, 0.6388], ["O", 0.8343, 0.6817, 0.966], ["O", 0.1229, 0.9359, 0.8022], ["Zn", 0.1772, 0.3805, 0.8644], ["Zn", 0.6015, 0.2359, 0.8258], ["O", 0.66, 0.8224, 0.6202], ["O", 0.4126, 0.3083, 0.6775], ["O", 0.7955, 0.2728, 0.8296], ["Y", 0.379, 0.8681, 0.65], ["O", 0.3317, 0.1682, 0.6215], ["O", 0.1763, 0.8295, 0.6208], ["O", 0.2647, 0.7517, 0.7372], ["Zn", 0.1918, 0.7354, 0.6993], ["Y", 0.6687, 0.0096, 0.9339], ["Zn", 0.8896, 0.1684, 0.8187], ["Y", 0.6702, 0.5458, 0.7549], ["Zn", 0.4646, 0.2442, 0.7113], ["O", 0.7902, 0.996, 0.8977], ["O", 0.1101, 0.5129, 0.8506], ["O", 0.4001, 0.14, 0.8344], ["O", 0.2856, 0.7903, 0.8087], ["O", 0.4929, 0.9901, 0.9657], ["O", 0.1666, 0.8391, 0.9653], ["Zn", 0.5012, 0.1757, 0.9458], ["Y", 0.5206, 0.8475, 0.723], ["O", 0.3268, 0.6717, 0.6219], ["O", 0.7718, 0.0042, 0.7277], ["O", 0.8358, 0.1603, 0.6213], ["O", 0.6687, 0.334, 0.6217], ["O", 0.0062, 0.5675, 0.7797], ["Zn", 0.0951, 0.6208, 0.8179], ["Y", 0.9997, 0.2205, 0.7115], ["O", 0.506, 0.4891, 0.9658], ["O", 0.0777, 0.1342, 0.7463], ["O", 0.1543, 0.0321, 0.9007], ["O", 0.5068, 0.4957, 0.6221], ["Y", 0.034, 0.4057, 0.9313], ["O", 0.6649, 0.335, 0.9644], ["Zn", 0.2849, 0.2129, 0.7556], ["O", 0.0207, 0.0109, 0.9626], ["Y", 0.8312, 0.8248, 0.7152], ["O", 0.6433, 0.328, 0.7846], ["O", 0.9953, 0.4859, 0.6205], ["O", 0.3441, 0.6766, 0.6854], ["Y", 0.1638, 0.5063, 0.6506], ["O", 0.9863, 0.5134, 0.9643], ["Y", 0.4686, 0.4159, 0.8222], ["Zn", 0.0008, 0.8376, 0.9444], ["Zn", 0.5042, 0.3247, 0.6405], ["O", 0.9652, 0.7111, 0.9121], ["O", 0.0003, 0.996, 0.6238], ["Y", 0.3762, 0.49, 0.7054], ["O", 0.1681, 0.3467, 0.9634], ["O", 0.242, 0.8592, 0.8696], ["O", 0.8212, 0.6024, 0.7153], ["O", 0.9239, 0.2502, 0.7768], ["Y", 0.7728, 0.5216, 0.9334], ["Y", 0.8645, 0.4495, 0.8623], ["Y", 0.8688, 0.7792, 0.8096], ["O", 0.8465, 0.7822, 0.7608], ["Y", 0.0081, 0.7795, 0.6524], ["O", 0.839, 0.6618, 0.6201], ["Y", 0.481, 0.6294, 0.9386], ["Zn", 0.1258, 0.3164, 0.7719], ["O", 0.641, 0.5922, 0.8001], ["Zn", 0.2533, 0.9308, 0.8312], ["O", 0.1105, 0.2836, 0.902], ["O", 0.2231, 0.9032, 0.6771], ["O", 0.6456, 0.2541, 0.7222], ["O", 0.5099, 0.955, 0.7701], ["O", 0.8472, 0.3938, 0.9061]]}, "definitions": "The barrier for holes is the channel's valence edge less the insulator's, and that for electrons is the insulator's conduction edge less the channel's. By our own rule, the glass's valence edge passes over one filled level for every 20 anions, which in oxides usually puts it 0.2 to 0.7 eV under the highest, and with nitrogen can put it further. Its conduction edge passes over up to as many empty levels that are spread over fewer than ten atoms.", "run_times": ["r²SCAN and HSE06 on the channel's crystal (8 atoms): 8 s on 16 vCPUs (Intel Xeon).", "melt, quench and vibrations of the glass with PET-MAD, 6 runs (117 atoms): 1,657 to 2,624 s each on 4 vCPUs (AMD EPYC).", "r²SCAN relaxation of the glass in the DFT code, 6 runs (117 atoms): 136 to 1,255 s each on 16 vCPUs (AMD EPYC, Intel Xeon).", "levels of the glass in the DFT code, once with HSE06 and twice with dielectric-dependent PBE0, 6 runs (117 atoms): 314 to 1,320 s each on 16 vCPUs (AMD EPYC, Intel Xeon).", "melt and quench of the insulator on the channel with PET-MAD, 10 runs (288 atoms): 622 to 1,506 s each on 16 vCPUs (AMD EPYC, Intel Xeon).", "r²SCAN relaxation of the stack in the DFT code, 10 runs (384 atoms): 258 to 739 s each on 16 vCPUs (AMD EPYC, Intel Xeon)."]}